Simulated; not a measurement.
{"formula": "ScIn2CrO6", "space_group": "R3", "property": "relaxed structure and formation energy", "method": {"name": "r²SCAN+U (U = 1 eV on Cr)", "program": "dft", "known_error": "On oxides and halides with a U in our tests, it missed measured formation enthalpies by 0.03 eV per atom and volumes by 1% on average. Its competing phases and elements may have used any of our builds. Put on one zero, their energies agreed within 0.13 meV per atom in nine of ten, but about one magnetic run in fifty ended in another state."}, "notes": ["A learned potential took the relaxation's first steps, and DFT finished it. No distortion of lower symmetry was looked for, except any that an order of spins or orbitals brings, so the crystal may be unstable against one.", "The hull is built from a list of measured and predicted phases of these elements, in the same method. Most of those were relaxed by a learned potential and then loosely by DFT, which in a few left the potential's cell as it was.", "The energies of the metals with a U, and of O₂, F₂ and Cl₂, each have a shift that is fitted to measured formation enthalpies.", "A label such as In1 counts that element's sites, in the structure's order.", "Our list of phases has no other structure of this formula, so none was compared.", "Its gap is called direct or indirect in the zone of the magnetic cell, which is twice as large as the crystal's primitive cell and folds its bands.", "In our tests on oxides, the gap in r²SCAN with a U missed measured ones by 0.5 eV on average, and was about as often too wide as too narrow.", "r²SCAN+U can choose the wrong magnetic order, or give one to a crystal that really has none."], "values": {"formation_energy_eV_per_atom": -2.499, "energy_above_hull_meV_per_atom": 54, "band_gap_eV": 2.42, "gap_is_direct": false, "least_direct_gap_eV": 2.59, "density_g_per_cm3": 6.03, "volume_Å3_per_atom": 11.63, "magnetic_order": "antiferromagnetic", "kind_of_order_is_decided_in_this_method": true, "net_moment_μB_per_formula_unit": 0.0, "dimensions_of_bonding": 3, "is_polar": true, "nearest_neighbours_Å": {"Cr–O": 2.0, "Sc–O": 2.05, "In–O": 2.12}, "neighbours": {"Sc": "6 O (3 at 2.05 and 3 at 2.19 Å) [ScO₆ octahedron, angles 80 to 100°]", "In1": "6 O (3 at 2.12 and 3 at 2.26 Å) [InO₆ octahedron, angles 78 to 108°]", "In2": "6 O (3 at 2.12 and 3 at 2.30 Å) [InO₆ octahedron, angles 72 to 109°]", "Cr": "6 O (3 at 2.00 and 3 at 2.03 Å) [CrO₆ octahedron, angles 83 to 97°]", "O1": "1 Cr at 2.00 Å, 2 In at 2.12 and 2.26 Å and 1 Sc at 2.19 Å", "O2": "1 Cr at 2.03 Å, 1 Sc at 2.05 Å and 2 In at 2.12 and 2.30 Å"}, "shortest_distances_of_other_pairs_Å": {"In–Cr": 2.99, "Sc–In": 3.01, "Sc–Cr": 3.82, "In–In": 3.83}, "lowest_mixture_of_other_formulas": [{"formula": "In2O3", "space_group": "Ia-3", "share_of_atoms": 0.5, "formation_energy_eV_per_atom": -1.94, "structure_is_from": "the Materials Project"}, {"formula": "Sc3CrO6", "space_group": "R-3", "share_of_atoms": 0.333, "formation_energy_eV_per_atom": -3.561, "structure_is_from": "Alexandria"}, {"formula": "Cr2O3", "space_group": "R-3c", "share_of_atoms": 0.167, "formation_energy_eV_per_atom": -2.375, "structure_is_from": "the Materials Project"}], "energy_above_that_mixture_meV_per_atom": 54}, "structure": {"cell": {"a": 5.332, "c": 14.174}, "sites": [["Sc", "3a", 0, 0, 0], ["In", "3a", 0, 0, 0.2127], ["In", "3a", 0, 0, 0.7185], ["Cr", "3a", 0, 0, 0.5075], ["O", "9b", 0.0116, 0.6329, 0.7696], ["O", "9b", 0.0216, 0.3021, 0.5993]], "relaxed_in": "r²SCAN+U (U = 1 eV on Cr)", "before_relaxation": {"source": "a calculated one from the Alexandria database", "space_group": "R3", "cell": {"a": 5.4, "c": 14.378}, "sites": [["Sc", "3a", 0, 0, 0], ["In", "3a", 0, 0, 0.2126], ["In", "3a", 0, 0, 0.7188], ["Cr", "3a", 0, 0, 0.5075], ["O", "9b", 0.013, 0.6335, 0.7694], ["O", "9b", 0.0224, 0.3035, 0.5996]]}}, "notes_on_the_results": {"notes": ["Through its 6 O, Sc shares a face with 1 In, edges with 3 In, and corners with 3 In and 6 Cr. Through its 6 O, In1 shares a face with 1 Sc, edges with 3 Cr, and corners with 3 Sc and 6 In (In–O–In 122 to 126°). Through its 6 O, In2 shares a face with 1 Cr, edges with 3 Sc, and corners with 6 In (In–O–In 122 to 126°) and 3 Cr. Through its 6 O, Cr shares a face with 1 In, edges with 3 In, and corners with 6 Sc and 3 In.", "The formation energy is relative to hcp Sc (ferromagnetic in r²SCAN, unlike the real metal; the moments lower that metal by about 40 meV per Sc atom), tetragonal In, Cr's fitted energy and O₂'s fitted energy.", "Occupations of the d shells' natural orbitals, out of 1 for each spin, with U = 1 eV on Cr: Cr, majority 0.98 × 3, 0.30 × 2 and minority 0.23 × 2, 0.08 × 3."]}, "run_times": {"relaxation_and_ground_state": ["The learned potential PET-OMat, first guess at the structure, which DFT may not use (10 atoms): 11 s on 4 vCPUs (AMD EPYC).", "r²SCAN+U single point, 5 runs: from 6 s (10 atoms, 4×4×4 k-mesh, light settings) to 39 s (10 atoms, 7×7×7 k-mesh, spin-polarised) on 4 vCPUs, summing to 82 s.", "r²SCAN+U single point, 4 runs (spin-polarised): from 10 s (20 atoms, 32 k-points, light settings) to 31 s (20 atoms, 200 k-points) on 16 vCPUs (AMD EPYC), summing to 67 s.", "r²SCAN+U relaxation (10 atoms, 98 k-points, spin-polarised, 6 steps): 8 s on 16 vCPUs (AMD EPYC).", "r²SCAN+U single point with band energies, 2 runs (20 atoms, 200 k-points, spin-polarised): 32 s (bands at 36 k-points) and 47 s (bands at 154 k-points) on 16 vCPUs (AMD EPYC).", "Together these used 47 vCPU-minutes."]}}